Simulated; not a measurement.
{"property": "core-level binding energies and their shifts (XPS)", "surface": "α-cristobalite SiO₂(101) with 4.9 single silanols per nm²", "species": "What this step leaves on the surface.", "step": "First ligand exchange, on α-cristobalite SiO₂(101) with 4.9 single silanols per nm²: Hf(OiPr)₄ monomer binds at O–H and loses OiPr as iPrOH", "equation": "O–H* + Hf(OiPr)₄ → O–Hf(OiPr)₃* + iPrOH", "notation": "A star marks what is bound to the surface. OiPr is isopropoxo. Hf(OiPr)₄ arrives as a monomer. Such compounds can form dimers or chains, and the energies leave out what it takes to part those.", "molecules": ["Hf(OiPr)₄, tetraisopropoxohafnium", "iPrOH, isopropanol"], "structure_from": "r²SCAN+rVV10 in our DFT code relaxed it, after a search with a learned potential. In that functional the step's energy is -1.42 eV, where a negative one is downhill. That doesn't show that the step occurs, and the product may have lower forms.", "series": ["Core levels after a step on several surfaces: Hf(OiPr)₄ monomer binds at X–H and loses OiPr as iPrOH, changing the surface", "Core levels after a step on α-cristobalite SiO₂(101) with 4.9 single silanols per nm²: M(OiPr)₄ binds at O–H and loses OiPr as iPrOH, changing the central atom M", "Core levels after a step on α-cristobalite SiO₂(101) with 4.9 single silanols per nm²: HfL₄ binds at O–H and loses L as HL, changing the ligand L"], "slab": "The slab was cut from the bulk crystal, with two sheets of tetrahedra. Its lowest layers are held at the bulk's places, and their cut bonds are capped with H. Its top was annealed with the learned potential PET-MAD-S 1.6, and r²SCAN+rVV10 then chose among several forms. Here its cell has 67 O, 32 Si, 36 H, Hf and 9 C in all, on 1.63 nm², which makes 0.61 of the added species per nm².", "definition": "A binding energy is the energy that takes one electron out of that atom's core shell, with the other electrons relaxed and the nuclei held, as in the main line of an X-ray photoelectron spectrum (XPS). It counts from the clean face's vacuum level, with the substrate's own lines held where they are on the clean face, as spectra are aligned in practice. A measured spectrum counts from the sample's Fermi level, and so lies several eV lower, so it's the distances between the lines here, the substrate's included, that compare with one. A shift is this line less the other, so that a positive one is a higher binding energy. Its initial-state part is the change in the depth of the shell's Kohn–Sham level without a hole, and its final-state part is the rest, which is negative where the hole is better screened. Satellites, multiplets and vibrations are left out.", "method": "Plane-wave PAW DFT in VASP 6.6.1, in r²SCAN, HSE06 and PBEsol, all on that one structure, with a cutoff of 450 eV, real-space projectors, Gaussian smearing of 0.05 eV, the Γ point, and the Coulomb kernel cut off across the vacuum. The PAW files are O, Si_GW, H, Hf_sv_GW and C. Each energy is the difference of two self-consistent total energies, with and without the hole (ΔSCF). The hole is spherical and has no spin, and the rest of the core is frozen. The runs have no spin. The electron leaves the slab. Our own classical correction turns the thin slab, with a hole in every cell, into a thick solid with one hole. It treats the hole as a charge in a layered dielectric (after Komsa and Pasquarello, Phys. Rev. Lett. 110, 095505, 2013), whose permittivity is the slab's own answer to a field in r²SCAN. With a hole the bands' fillings are held, with few or no empty bands, so VASP's warnings of too few bands and of their order are expected. The energy is minimised until a step gains under 3 meV, or for at most 16 steps (twice, if those still gain over 30), in PBEsol from the ground state's orbitals, and then in each other functional from the last one's. That aims at the state which grows out of the ground state, though where the hole pulls an empty level down, electrons can drift into it. Charges are Bader's, from critic2, and count the hole's own. They're only a rough guide to a shift, since a hole makes its atom's basin swell, and the border between two atoms of one element moves easily. So a species' gain of Bader electrons overstates what the hole draws from the slab, most of all where its atom is bonded to the surface. A bond here is a distance within about 0.4 Å of the sum of two covalent radii.", "scale": "The calculation gives only differences, so each functional is made to match one measured line of each element, which no shift depends on: Hf 4f7/2 at 14.2 eV from the Fermi level in hafnium (as given by the X-Ray Data Booklet), with HSE06 made to match r²SCAN on HfCl4 gas instead; O 1s at 539.9 eV in H2O gas (as given by Ozaki et al., 2016); C 1s at 290.84 eV in CH4 gas (as given by Wang and Chong, 2025); Si 2p3/2 at 107.1 eV in SiH4 gas (our estimate from the 107.3 eV that Ozaki et al., 2016 give for Si 2p, which we take for the doublet's centre). ", "known_errors": "Our lab check was on OH, water and small molecules on oxides, half of them on TiO₂. r²SCAN missed 14 measured shifts between two lines of one element in one sample by 0.30 eV on average, or 11% of their mean size (HSE06 by 0.31 eV and PBEsol by 0.29 eV), and by 1.1 at most, and had the right sign in 14 of the 14 of 0.2 eV or more. It missed 4 distances between lines of unlike elements by 0.34 eV on average, or 0.16% (HSE06 by 0.26 eV and PBEsol by 0.53 eV), and by 0.5 at most. That met our own marks. It had no case like this one, with such a species on this sort of substrate, so these values' errors may be larger. A transition metal's own line in a compound is less sure: r²SCAN missed 6 measured shifts of Ti, Cr, Fe and Co between gases by 0.45 eV on average, or 18% (HSE06 by 0.30 eV). The scale of Hf is set in a metallic crystal, and carries over to other materials less well. On such scales r²SCAN's binding energies of gases were off from measurements by -0.1 to +0.1 eV for Sn, -1.2 to -0.3 eV for Ti, -1.1 to -0.3 eV for Cr, +0.3 to +0.4 eV for Fe and +0.2 to +0.9 eV for Co (at most 0.3%), and no other element was tested. A distance between such a line and another element's has that error too, and shifts between like compounds should be surer. On the molecules by which we chose the PAW files, r²SCAN's shifts differed on average from those of all-electron PySCF, whose whole core relaxes, by 0.04 eV for Hf (2%; 3 molecules; 0.25 eV in the final-state part alone), 0.03 eV for O (2%; 8 molecules; 0.05 eV in the final-state part alone), 0.05 eV for C (1%; 10 molecules; 0.03 eV in the final-state part alone) and 0.18 eV for Si (7%; 6 molecules; 0.11 eV in the final-state part alone). In tests on a few insulators and semiconductors, a line moved by 0.03 eV on average and 0.16 at most with the holes twice as far apart, at the same coverage (21 holes, in PBEsol); by 0.03 eV on average and 0.10 at most with a thicker slab (9 holes, in PBEsol); by 0.01 eV on average and 0.08 at most with a finer k-mesh (15 holes, in PBEsol); by 0.03 eV on average and 0.13 at most with a cutoff of 600 eV and exact projectors (9 holes, in r²SCAN). Between our thin slabs of one compound, the distance of the substrate's own lines from each other varies by up to about 0.4 eV (0.7 in SrTiO₃). No shift of a surface species from a free molecule was checked against measurements, and such a one also has the error of the face's vacuum level. The lines are for this coverage, and include the field of the species in the other cells. In three PBEsol tests outside metals, a quarter of the coverage moved a line by 0.14 to 0.37 eV, or 14 to 27% of the species' change to the vacuum level. A line also depends on its structure: bonds 0.02 Å shorter moved one molecule's Hf 4f by 0.22 eV.", "substrate": {"about": "Its own lines are of a hole on one atom near the clean slab's middle, which is only 4 Å under its outermost atoms, moved by their initial-state shifts to the mean of that element's atoms there.", "binding_energy_eV": {"Si 2p3/2": {"r²SCAN": 108.64, "HSE06": 108.69, "PBEsol": 108.4}, "O 1s": {"r²SCAN": 537.97, "HSE06": 537.95, "PBEsol": 537.94}}, "electronic_permittivity_in_the_slab's_middle_in_r²SCAN": 2.2, "change_of_the_vacuum_level_from_the_clean_face's_in_r²SCAN_eV": -0.51}, "lines": [{"line": "Hf 4f7/2", "atom": "Hf1", "which_is": "Hf in C9H21HfO3, bonded to 3 O, and to 2 O of the surface", "atoms_like_it_with_itself": 1, "bond_lengths_ang": {"O": [1.9, 1.99, 2.01], "surface O": [1.95, 2.4]}, "height_over_the_clean_face's_outermost_heavy_atom_ang": 1.2, "binding_energy_eV": {"r²SCAN": 21.93, "HSE06": 21.96, "PBEsol": 21.59}, "shifts": [{"from": "free Hf(OiPr)4's Hf bonded to 4 O", "eV": {"r²SCAN": 0.72, "HSE06": 0.73, "PBEsol": 0.69}, "initial-state_part_in_r²SCAN_eV": 1.28, "final-state_part_in_r²SCAN_eV": -0.56}], "in_r²SCAN": {"bader_charge_without_and_with_the_hole_e": [2.58, 2.73], "species'_gain_of_bader_electrons_with_the_hole": 0.26, "correction_for_the_hole's_images_already_included_eV": 2.2}}, {"line": "O 1s", "atom": "O2", "which_is": "O in C9H21HfO3, bonded to C and Hf", "atoms_like_it_with_itself": 3, "bond_lengths_ang": {"C": [1.43], "Hf": [1.99]}, "hydrogen_bonds": ["accepted from O, 1.77 Å from the H"], "height_over_the_clean_face's_outermost_heavy_atom_ang": 1.4, "binding_energy_eV": {"r²SCAN": 536.65, "HSE06": 536.64, "PBEsol": 536.77}, "shifts": [{"from": "the substrate's own line", "eV": {"r²SCAN": -1.32, "HSE06": -1.32, "PBEsol": -1.17}, "initial-state_part_in_r²SCAN_eV": -0.6, "final-state_part_in_r²SCAN_eV": -0.72}, {"from": "free Hf(OiPr)4's O bonded to C and Hf", "eV": {"r²SCAN": 0.25, "HSE06": 0.25, "PBEsol": 0.25}, "initial-state_part_in_r²SCAN_eV": 0.88, "final-state_part_in_r²SCAN_eV": -0.63}], "in_r²SCAN": {"bader_charge_without_and_with_the_hole_e": [-1.22, -0.71], "species'_gain_of_bader_electrons_with_the_hole": 0.15, "range_of_the_like_atoms'_initial-state_shifts_from_this_one_eV": [-0.07, 0.03], "correction_for_the_hole's_images_already_included_eV": 2.21}}, {"line": "C 1s", "atom": "C3", "which_is": "C in C9H21HfO3, bonded to H, O and 2 C", "atoms_like_it_with_itself": 3, "bond_lengths_ang": {"H": [1.1], "O": [1.42], "C": [1.52, 1.52]}, "height_over_the_clean_face's_outermost_heavy_atom_ang": 3.0, "binding_energy_eV": {"r²SCAN": 291.87, "HSE06": 291.92, "PBEsol": 291.9}, "shifts": [{"from": "free Hf(OiPr)4's C bonded to H, O and 2 C", "eV": {"r²SCAN": 0.09, "HSE06": 0.08, "PBEsol": 0.08}, "initial-state_part_in_r²SCAN_eV": 0.59, "final-state_part_in_r²SCAN_eV": -0.5}], "in_r²SCAN": {"bader_charge_without_and_with_the_hole_e": [0.57, -0.51], "species'_gain_of_bader_electrons_with_the_hole": 0.09, "range_of_the_like_atoms'_initial-state_shifts_from_this_one_eV": [-0.01, 0.06], "correction_for_the_hole's_images_already_included_eV": 2.31}}, {"line": "C 1s", "atom": "C4", "which_is": "C in C9H21HfO3, bonded to 3 H and C", "atoms_like_it_with_itself": 6, "bond_lengths_ang": {"H": [1.09, 1.09, 1.09], "C": [1.52]}, "height_over_the_clean_face's_outermost_heavy_atom_ang": 3.5, "binding_energy_eV": {"r²SCAN": 290.24, "HSE06": 290.25, "PBEsol": 290.24}, "shifts": [{"from": "free Hf(OiPr)4's C bonded to 3 H and C", "eV": {"r²SCAN": 0.07, "HSE06": 0.06, "PBEsol": 0.05}, "initial-state_part_in_r²SCAN_eV": 0.53, "final-state_part_in_r²SCAN_eV": -0.46}], "in_r²SCAN": {"bader_charge_without_and_with_the_hole_e": [0.05, -1.06], "species'_gain_of_bader_electrons_with_the_hole": 0.07, "range_of_the_like_atoms'_initial-state_shifts_from_this_one_eV": [-0.12, 0.22], "correction_for_the_hole's_images_already_included_eV": 2.36}}, {"line": "O 1s", "atom": "O5", "which_is": "surface O bonded to H and Si, and to Hf of the species", "atoms_like_it_with_itself": 1, "bond_lengths_ang": {"H": [0.97], "Si": [1.66], "species Hf": [2.4]}, "height_over_the_clean_face's_outermost_heavy_atom_ang": 0.0, "binding_energy_eV": {"r²SCAN": 539.29, "HSE06": 539.3, "PBEsol": 539.19}, "shifts": [{"from": "the substrate's own line", "eV": {"r²SCAN": 1.32, "HSE06": 1.35, "PBEsol": 1.25}, "initial-state_part_in_r²SCAN_eV": 1.14, "final-state_part_in_r²SCAN_eV": 0.18}], "in_r²SCAN": {"bader_charge_without_and_with_the_hole_e": [-1.46, null], "correction_for_the_hole's_images_already_included_eV": 2.1}}, {"line": "O 1s", "atom": "O6", "which_is": "surface O bonded to Si, and to Hf of the species", "atoms_like_it_with_itself": 1, "bond_lengths_ang": {"Si": [1.6], "species Hf": [1.95]}, "height_over_the_clean_face's_outermost_heavy_atom_ang": -0.4, "binding_energy_eV": {"r²SCAN": 536.79, "HSE06": 536.78, "PBEsol": 536.82}, "shifts": [{"from": "the substrate's own line", "eV": {"r²SCAN": -1.18, "HSE06": -1.17, "PBEsol": -1.12}, "initial-state_part_in_r²SCAN_eV": -0.56, "final-state_part_in_r²SCAN_eV": -0.62}], "in_r²SCAN": {"bader_charge_without_and_with_the_hole_e": [-1.46, -0.83], "correction_for_the_hole's_images_already_included_eV": 2.1}}], "agreement_of_the_functionals": {"shifts_whose_sign_they_agree_on": 5, "shifts_whose_sign_they_disagree_on": 0, "other_shifts_within_0.1_eV_of_zero_in_one_or_more": 2, "their_mean_span": "0.06 eV, or 8% of the shifts' mean size"}, "clean_face's_top_atoms'_binding_energies_in_r²SCAN_eV": ["O bonded to H and Si, 0.3 Å deep: 538.52", "O bonded to 2 Si, 1.3 Å deep: 538.13", "O bonded to 2 Si, 1.9 Å deep: 538.04", "O bonded to 2 Si, 2.9 Å deep: 537.98"], "structure": {"about": "In Å, with z along the outward normal. The atoms with lines are numbered, and the rest of the species and the slab's nearest atoms follow.", "cell_ang": [[12.857, 0.0, 0.0], [-2.052, 12.692, 0.0], [0.0, 0.0, 23.0]], "atoms": ["Hf1 0.00 0.00 0.00", "O2 0.37 1.94 0.20", "C3 -2.69 -0.08 1.77", "C4 -2.88 1.34 2.26", "O5 2.09 0.14 -1.18", "O6 -1.08 -0.18 -1.61", "C -3.67 -0.45 0.67", "O -1.36 -0.25 1.31", "H -2.15 1.58 3.04", "H -3.88 1.48 2.66", "H -2.74 2.04 1.43", "H -2.82 -0.77 2.62", "H -3.49 -1.47 0.31", "H -3.55 0.23 -0.18", "H -4.70 -0.39 1.02", "C 0.95 4.16 0.95", "C 1.47 2.81 0.47", "C 2.39 2.17 1.50", "H 0.39 4.04 1.88", "H 0.30 4.62 0.20", "H 1.78 4.84 1.13", "H 2.02 2.96 -0.47", "H 1.84 2.02 2.44", "H 2.76 1.21 1.15", "H 3.25 2.81 1.70", "C 2.00 -3.28 1.88", "C 0.72 -2.67 1.35", "C -0.22 -3.70 0.74", "O 1.05 -1.67 0.37", "H 2.65 -2.51 2.29", "H 2.53 -3.81 1.09", "H 1.77 -4.00 2.68", "H 0.19 -2.16 2.17", "H -1.12 -3.22 0.35", "H -0.52 -4.43 1.48", "H 0.27 -4.23 -0.08", "H 2.60 -0.64 -0.90", "Si -1.36 -0.84 -3.04", "Si 2.44 0.83 -2.64", "H -0.91 2.84 -0.62", "H 1.85 -2.83 -0.99", "O 1.10 1.66 -2.98", "O -0.84 0.22 -4.16", "O 2.52 -3.35 -1.48", "O -0.52 -2.22 -3.15", "O 2.66 -0.34 -3.72", "O -1.63 3.32 -1.11", "O 3.71 1.81 -2.52", "O -2.90 -1.23 -3.31", "O -0.04 4.97 -2.50", "H -3.93 2.97 -1.16", "O -4.22 0.98 -3.11", "O -1.71 -4.54 -2.51", "Si -0.08 1.65 -4.09", "Si -1.31 3.97 -2.55", "O 0.79 -4.43 -3.29", "O -4.83 3.01 -1.50", "O -5.40 -1.33 -2.50", "H 5.33 -3.55 -0.88", "Si -4.36 -0.59 -3.49"]}, "run_times": ["the ground state of a slab in VASP, in PBEsol and then r²SCAN and then HSE06, with its answer to a field (145 atoms): 1,968 s on 16 vCPUs (AMD EPYC).", "a core hole of a slab in VASP, in PBEsol and then r²SCAN and then HSE06, 6 runs (145 atoms): 953 to 1,609 s each on 16 vCPUs (AMD EPYC, Intel Xeon)."]}